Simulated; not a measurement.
{"formula": "Pt12AgZn3", "space_group": "P4/mmm", "property": "electric field gradients and quadrupole couplings", "method": {"name": "r²SCAN", "program": "our DFT code", "known_error": "In our tests on 74 crystals, 83 quadrupole couplings of various elements lay typically 10% from the measured ones, and within 25% four times in five, though small ones can be far off."}, "notes": ["The gradients are for atoms at rest. Vzz is the tensor's principal value of largest size. A coupling is the size of eQVzz/h, for the isotope's tabulated quadrupole moment Q (Stone, IAEA, INDC(NDS)-0833, 2021). A site's number counts its element's sites in the structure's order. The gradients are calculated with harder PAW data than usual, which can change the gradients at elements other than Pt by about a tenth.", "Spin–orbit coupling is left out, which can move the gradients at and beside Pt. In our tests it moved some heavy elements' by next to nothing, and Bi's in Bi₂Se₃ by over half."], "caution": "Some of these results are doubtful; see the notes after them.", "values": {"sites": {"Ag": {"Vzz_1e21_V_per_m2": null}, "Zn1": {"Vzz_1e21_V_per_m2": -0.22, "asymmetry": 0.0, "isotope": "67Zn", "quadrupole_coupling_size_MHz": 0.641, "highest_NQR_line_MHz": 0.192}, "Zn2": {"Vzz_1e21_V_per_m2": -0.44, "asymmetry": 0.0, "isotope": "67Zn", "quadrupole_coupling_size_MHz": 1.3, "highest_NQR_line_MHz": 0.39}}}, "structure": {"cell": {"a": 3.919, "c": 15.621}, "sites": [["Pt", "1a", 0, 0, 0], ["Pt", "1b", 0, 0, 0.5], ["Pt", "2g", 0, 0, 0.2529], ["Pt", "4i", 0, 0.5, 0.1303], ["Pt", "4i", 0, 0.5, 0.3763], ["Ag", "1c", 0.5, 0.5, 0], ["Zn", "1d", 0.5, 0.5, 0.5], ["Zn", "2h", 0.5, 0.5, 0.2529]], "relaxed_in": "r²SCAN", "starting_structure": "a calculated one from the Alexandria database"}, "ground_state": {"method": "r²SCAN", "program": "our DFT code", "energy_above_hull_meV_per_atom": 18, "magnetic_order": "none"}, "notes_on_the_results": {"notes": ["In 10²¹ V/m², Vzz comes out as +0.26 (asymmetry 0.00) at Ag. That isn't given as a value, since it changes much with the k-points.", "At Pt1, a coarser mesh of k-points changes the gradient by 11%.", "By Löwdin's projections, Pt2's d orbitals hold 9.05 electrons, and dxy + dx²−y² − (dxz + dyz)/2 − dz² is +0.11, with z along the axis of Vzz; Pt3's d orbitals hold 9.04 electrons, and dxy + dx²−y² − (dxz + dyz)/2 − dz² is +0.11, with z along the axis of Vzz; Pt5's d orbitals hold 9.06 electrons, and dxy + dx²−y² − (dxz + dyz)/2 − dz² is +0.11, with z along the axis of Vzz. These counts move charge from anions to cations, so they compare only between sites with like neighbours, and to about 0.03 electron. A positive imbalance makes Vzz more positive, but uneven p orbitals, which aren't counted, often outweigh it.", "The gradient at Pt1, Pt2, Pt3, Pt4 and Pt5 is what is left of large parts that cancel. In our repeats of gradients over 0.3 × 10²¹ V/m² that passed our other checks, our DFT code's and VASP's sizes differed by over a quarter at 3 of 36 sites of Pd and 12 of 55 of Pt.", "At Zn1 and Zn2, a coarser mesh of k-points may change the gradient by up to a quarter, or by 0.04 × 10²¹ V/m² where it is small."]}, "run_times": {"this_property": ["Our DFT code, r²SCAN single point with electric field gradients (16 atoms, 768 k-points, 800 eV cutoff): 91 s on 16 vCPUs (Intel Xeon).", "Our DFT code, r²SCAN single point with electric field gradients (16 atoms, 392 k-points, 800 eV cutoff): 3.3 min on 4 vCPUs (Intel Xeon).", "Our DFT code, r²SCAN single point (16 atoms, 864 k-points): 17 s on 16 vCPUs (AMD EPYC).", "Together these used 42 vCPU-minutes."]}}